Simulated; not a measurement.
{"formula": "Li3RuO4", "space_group": "P2/c", "property": "effective masses", "method": {"name": "r²SCAN without spin–orbit coupling or phonons, as the bare bands' conductivity masses, averaged over each edge's carriers at 300 K", "program": "The DFT code and BoltzTraP2 26.3.1", "known_error": "We have no test on magnets or on bands as narrow as its electrons' and holes', whose masses depend strongly on the functional, and whose real carriers often hop as small polarons."}, "notes": ["A carrier's mass is the harmonic mean over directions.", "The distance to the next band is the least at one k-point, among the states within 0.1 eV of the edge.", "The moments are held in their order, which a real crystal may have lost at 300 K. Another order, even of nearly the same energy, can halve or double a heavy mass.", "The remaining notes are on the crystal's structure and ground state.", "r²SCAN can choose the wrong magnetic order, or give one to a crystal that really has none."], "caution": "Some of these results are doubtful; see the notes after them.", "structure": {"cell": {"a": 5.085, "b": 5.857, "c": 5.077, "beta": 110.24}, "sites": [["Li", "2e", 0, 0.1051, 0.25], ["Li", "2e", 0, 0.6345, 0.25], ["Li", "2f", 0.5, 0.879, 0.25], ["Ru", "2f", 0.5, 0.3553, 0.25], ["O", "4g", 0.2574, 0.1377, 0.0198], ["O", "4g", 0.2748, 0.3893, 0.4939]], "relaxed_in": "r²SCAN", "starting_structure": "a measured one from the Crystallography Open Database"}, "values": {"electron_mass_mₑ": 11, "electron_masses_by_direction_mₑ": {"at 2° from a": 8.1, "along b": 13, "at 2° from the normal to the ab plane": 14}, "electron_density_of_states_mass_mₑ": 16, "effective_density_of_conduction_states_at_300_K_per_cm3": 1.6e+21, "distance_to_the_next_conduction_band_of_its_spin_eV": 0.0, "hole_mass_mₑ": 8.9, "hole_masses_by_direction_mₑ": {"at 15° from c": 5.6, "at 15° from the normal to the bc plane": 8.2, "along b": 26}, "hole_density_of_states_mass_mₑ": 16, "effective_density_of_valence_states_at_300_K_per_cm3": 1.6e+21, "distance_to_the_next_valence_band_of_its_spin_eV": 0.0}, "ground_state": {"method": "r²SCAN", "program": "dft", "energy_above_hull_meV_per_atom": 0, "magnetic_order": "antiferromagnetic"}, "notes_on_the_results": {"notes": ["The gap of these bands, 1.48 eV, is well under HSE06's, 2.82, so their edges may be other states than the real ones, or have other shapes.", "The magnetic cell is twice as large as the crystal's primitive cell. That folds the bands, so the next band can be the same one, brought from another wavevector.", "The remaining notes are on the crystal's structure and ground state.", "Without a U, the gap in r²SCAN of a compound with moments on an open d shell can be several times too narrow.", "The ground state leaves out spin–orbit coupling, which is strong on Ru, and can change or remove the moments, and with them the order and any gap."]}, "run_times": {"this_property": ["r²SCAN single point with band energies, 6 runs (32 atoms, 144 k-points, spin-polarised): from 13 s (bands at 2 k-points) to 55 s (bands at 320 k-points) on 16 vCPUs (AMD EPYC), summing to 3.6 min.", "BoltzTraP2, band interpolation and Boltzmann transport (32 atoms, 24 bands, 482 irreducible k-points): 11 s on 4 vCPUs (AMD EPYC).", "Together these used 59 vCPU-minutes."]}}